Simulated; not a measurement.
{"formula": "Ba3Sn2", "space_group": "P4_32_12", "property": "point defect", "of": {"defect": "Ga on Sn's site"}, "method": {"name": "r²SCAN supercell at one k-point, searched from several starting structures in PBEsol, corrected for its size, and set against HSE06's band edges", "program": "VASP 6.6.1, with our DFT code for the band edges and the permittivity, and pydefect 0.10.1 for the correction", "known_error": "Twenty-four acceptors' levels were 0.26 eV from measured ones on average, and mostly too deep; formation energies were 0.5 eV off for Schottky and Frenkel pairs, nearly all in halides, and a like calculation of neutral oxygen vacancies was 0.8 eV off."}, "notes": ["Charges from +1 to −1 were calculated, in a supercell of 80 atoms whose images lie 13.4 Å apart. There, at one mean-value k-point, away from Γ, VASP relaxed nine defect structures with PBEsol, and then, with r²SCAN, the best at each charge that the defect held. A relaxation stops, often at its first step in the second functional, once it is predicted to gain under 4 meV more in the first or 8 meV in the second, and that gain is counted. One that runs out of steps may have up to 50 meV left. The size correction (after Kumagai and Oba) uses a static permittivity of 27 to 28 by axis."], "caution": "Some of these results are doubtful; see the notes after them.", "values": {"host_band_gap_eV": 0.75, "stable_charges": [1, 0, -1], "transition_levels": [{"charges": "+1/0", "above_valence_band_eV": 0.28, "below_conduction_band_eV": 0.47}, {"charges": "0/-1", "above_valence_band_eV": 0.45, "below_conduction_band_eV": 0.3}], "formation_energy_with_fermi_level_at_valence_band_top_eV": {"+1": 0.44, "0": 0.72, "-1": 1.17}, "formation_energy_with_fermi_level_in_mid_gap_eV": 0.72, "growth_for_these_energies": {"favours_the_defect": "most", "chemical_potentials_from_elements_at_0_K_eV": {"Ga": -0.58, "Sn": -1.11}, "in_equilibrium_with": ["solid Ba₂Sn from the Materials Project", "solid Ba₃Ga₂Sn₂ (structure by analogy)"]}, "unpaired_electrons": {"+1": 2, "0": 1, "-1": 0}, "capture_of_a_carrier": {"charge_before": -1, "captures": "hole", "zero_phonon_line_eV": 0.45, "relaxation_energy_eV": 0.05, "mean_phonon_energy_meV": null, "huang_rhys_factor": null, "classical_barrier_to_nonradiative_capture_eV": null, "emission_peak_if_radiative_eV": 0.4, "emission_width_at_300_K_eV": 0.13}}, "structure": {"cell": {"a": 6.68, "c": 18.021}, "sites": [["Ba", "4a", 0.1765, 0.1765, 0], ["Ba", "8b", 0.0834, 0.3411, 0.386], ["Sn", "8b", 0.0851, 0.1723, 0.7974]], "relaxed_in": "r²SCAN", "starting_structure": "a calculated one from the Materials Project"}, "ground_state": {"method": "r²SCAN", "program": "our DFT code", "energy_above_hull_meV_per_atom": 0, "magnetic_order": "none"}, "notes_on_the_results": {"notes": ["Aligned by the mean electrostatic potential, HSE06's valence-band top lies 0.14 eV below r²SCAN's, and its conduction-band bottom 0.01 eV below r²SCAN's, whose gap is 0.62 eV with the supercell's settings. These values leave out spin–orbit coupling, which narrows the ground state's gap by 0.03 eV. Unless it is said below, a deep level stays put while those edges move, so its depth changes by that edge's shift.", "At a charge of −1, it has 1 Sn at 2.89 Å and 2 Ba at 3.45 to 3.50 Å, where Sn had 1 Sn at 2.97 Å and 2 Ba at 3.55 Å. At a charge of 0, with one unpaired electron and 35% of the atoms' spin on one Ga, it has 1 Sn at 2.82 Å and 2 Ba at 3.51 Å, where Sn had 1 Sn at 2.97 Å and 2 Ba at 3.55 Å. At a charge of +1, with two unpaired electrons and 32% of the atoms' spin on one Ga, it has 1 Sn at 2.76 Å and 2 Ba at 3.55 to 3.57 Å, where Sn had 1 Sn at 2.97 Å and 2 Ba at 3.55 Å.", "At a charge of −1 the defect can capture a hole from the valence-band top, which frees 0.45 eV. The atoms then move, by 2.0 amu^½ Å in mass-weighted distance, and give 0.05 eV to phonons, so the emission peaks at 0.40 eV. Of that relaxation, 0.02 eV is the correction for the cell's size, mostly for the ions' polarisation beyond it. The motion and its forces are only those within the cell. They relax too little within the cell for the phonons' energy to be told from noise, but by a classical estimate the band is 0.13 eV wide at half its height at 300 K. As it came, that energy is 13 meV, for a Huang–Rhys factor of 4.4, which is only for information. The two states' parabolas cross 0.71 eV up, which is the classical barrier to capture without light. Any error in HSE06's gap passes into these energies. With so little relaxation the barrier can't be told from noise either. In our tests in GaN, this method's emission peaks were 0.15 to 0.9 eV too low.", "The charge 0 is stable by only 0.09 eV, which is within this method's error, so it may not be stable at all. Each charge's spin was chosen at a k-point that splits degenerate levels, and in PBEsol unless another came close there, so a higher one may be the true one. Only the nearest neighbours are listed, so longer bonds may be left out.", "The remaining notes are on the crystal's structure and ground state.", "At its size, the gap in r²SCAN is typically 20 to 40% too narrow, by our tests, and can be under half the real one."]}, "run_times": {"this_property": ["Our DFT code, r²SCAN single point (20 atoms, 16 k-points): 16 s on 4 vCPUs (Intel Xeon 6975P-C).", "Our DFT code, r²SCAN single point (20 atoms, 50 k-points): 36 s on 4 vCPUs (Intel Xeon 6975P-C).", "Our DFT code, HSE06 single point with band energies (20 atoms, 16 k-points, bands at 4 k-points): 4.9 min on 32 vCPUs (AMD EPYC).", "Our DFT code, r²SCAN single point with band energies (20 atoms, 36 k-points, bands at 4 k-points): 48 s on 4 vCPUs (Intel Xeon 6975P-C).", "Our DFT code, r²SCAN DFPT Γ-point phonons, permittivity and Born charges with their ground state (20 atoms, 50 k-points, further k-points of its own for the field's response): 5.9 min on 16 vCPUs (AMD EPYC).", "pydefect, finite-size charge corrections, 10 runs: 2 to 3 s each on 4 vCPUs (Intel Xeon), summing to 21 s.", "Its runs, timed or not, include those on the perfect crystal, and any on an element, but not those behind its hull of competing phases."]}}